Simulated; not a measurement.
{"formula": "Ta2WMn", "space_group": "Fm-3m", "property": "relaxed structure and formation energy", "method": {"name": "r²SCAN", "program": "dft", "known_error": "On magnetic metals in our tests, it missed measured formation enthalpies by 0.08 eV per atom and volumes by 2% on average. Its competing phases and elements may have used any of our builds. Put on one zero, their energies agreed within 0.13 meV per atom in nine of ten, but about one magnetic run in fifty ended in another state."}, "notes": ["A learned potential took the relaxation's first steps, and DFT finished it. No distortion of lower symmetry was looked for, except any that an order of spins or orbitals brings, so the crystal may be unstable against one.", "The values with spin–orbit coupling rest on a further run, with no atom moved and the spins started along c. All the others leave it out.", "The hull is built from a list of measured and predicted phases of these elements, in the same method. Most of those were relaxed by a learned potential and then loosely by DFT, which in a few left the potential's cell as it was.", "In our tests the cohesive energies of 22 transition metals missed by 0.4 eV per atom on average, and a compound carries its elements' errors in proportion.", "The states at the Fermi level are averaged over about 0.1 eV.", "The formation energy is relative to bcc Ta, bcc W and antiferromagnetic δ-Mn (lower in r²SCAN than its usual form).", "Our list of phases has no other structure of this formula, so none was compared.", "r²SCAN can give a metal moments that are too large, or that the real one lacks, and can choose the wrong order."], "values": {"formation_energy_eV_per_atom": -0.028, "energy_above_hull_meV_per_atom": 91, "cohesive_energy_eV_per_atom": 6.81, "band_gap_eV": 0.0, "states_at_fermi_level_per_eV_per_atom": 0.49, "unenhanced_sommerfeld_coefficient_mJ_per_K2_per_mol_of_atoms": 1.15, "density_g_per_cm3": 15.92, "volume_Å3_per_atom": 15.66, "magnetic_order": "ferromagnetic", "kind_of_order_is_decided_in_this_method": true, "net_moment_μB_per_formula_unit": 0.69, "formation_energy_with_spin_orbit_eV_per_atom": -0.027, "band_gap_with_spin_orbit_eV": 0.0, "states_at_fermi_level_with_spin_orbit_per_eV_per_atom": 0.52, "dimensions_of_bonding": 3, "is_polar": false, "nearest_neighbours_Å": {"Ta–Mn": 2.73, "Ta–W": 2.73}, "neighbours": {"Ta": "4 Mn at 2.73 Å, 4 W at 2.73 Å and 6 Ta at 3.15 Å", "W": "8 Ta at 2.73 Å and 6 Mn at 3.15 Å", "Mn": "8 Ta at 2.73 Å and 6 W at 3.15 Å"}, "lowest_mixture_of_other_formulas": [{"formula": "TaMn", "space_group": "Pm-3m", "share_of_atoms": 0.5, "formation_energy_eV_per_atom": -0.131, "structure_is_by_analogy": true}, {"formula": "TaW", "space_group": "Imma", "share_of_atoms": 0.5, "formation_energy_eV_per_atom": -0.107, "structure_is_from": "OQMD"}], "energy_above_that_mixture_meV_per_atom": 91}, "structure": {"cell": {"a": 6.304}, "sites": [["Ta", "8c", 0.25, 0.25, 0.25], ["W", "4a", 0, 0, 0], ["Mn", "4b", 0.5, 0.5, 0.5]], "relaxed_in": "r²SCAN", "before_relaxation": {"source": "a calculated one from the Alexandria database", "space_group": "Fm-3m", "cell": {"a": 6.327}, "sites": [["Ta", "8c", 0.25, 0.25, 0.25], ["W", "4a", 0, 0, 0], ["Mn", "4b", 0.5, 0.5, 0.5]]}}, "notes_on_the_results": {"notes": ["The relaxed crystal is itself among the listed phases, one built by analogy."]}, "run_times": {"relaxation_and_ground_state": ["The learned potential PET-OMat, first guess at the structure, which DFT may not use (4 atoms): 8 s on 4 vCPUs (AMD EPYC).", "r²SCAN single point, 10 runs: from 5 s (4 atoms, 8×8×8 k-mesh, light settings) to 65 s (8 atoms, 720 k-points, spin-polarised) on 4 vCPUs (Intel Xeon), summing to 4.4 min.", "r²SCAN single point, 2 runs (spin-polarised): 31 s (8 atoms, 1,728 k-points) and 46 s (16 atoms, 864 k-points) on 16 vCPUs (Intel Xeon).", "r²SCAN relaxation, 2 runs (4 atoms, spin-polarised): 14 s (9×9×9 k-mesh, 5 steps) and 19 s (8×8×8 k-mesh, 7 steps) on 4 vCPUs (Intel Xeon).", "r²SCAN relaxation, 6 runs (spin-polarised): from 6 s (4 atoms, 3,456 k-points, 5 steps) to 34 s (8 atoms, 1,728 k-points, 4 steps) on 16 vCPUs, summing to 2.0 min.", "r²SCAN single point, 2 runs (4 atoms, spin-polarised, light settings): 8 s (432 k-points) and 10 s (8×8×8 k-mesh) on 4 vCPUs (Intel Xeon).", "r²SCAN single point with band energies (4 atoms, 3,456 k-points, bands at 132 k-points, spin-polarised): 26 s on 4 vCPUs (Intel Xeon).", "r²SCAN single point with density of states (4 atoms, 13×13×13 k-mesh, spin-polarised): 20 s on 4 vCPUs (Intel Xeon).", "r²SCAN+SOC single point with density of states (4 atoms, 13×13×13 k-mesh): 28 s on 16 vCPUs (Intel Xeon).", "Together these used 84 vCPU-minutes."]}}